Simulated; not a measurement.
{"formula": "TlCrBr2F", "space_group": "P4/mmm", "property": "orbital make-up of the electronic states", "method": {"name": "r²SCAN+U+rVV10 (U = 1 eV on Cr), with Löwdin's projections of the states", "program": "our DFT code", "known_error": "In our tests on eleven compounds of Cr to Ni, VASP's U, which acts on other orbitals than our DFT code's, gave the d states 1 to 9 points more of the valence edge, in one made the lowest empty state another band's, and moved the d states' centre up by up to 0.4 eV and the anion's p down by up to 0.6 in the five where those were compared, while another choice of orbitals often changes a share by 10 to 60% of itself."}, "notes": ["Our DFT code projects the states on free atoms' orbitals, made orthogonal by Löwdin's method, and our own script averages over energy, so counts and shares are approximate.", "A shell's centre is the mean energy of the middle 80% of its filled states, over all its element's atoms, and its marks are the means around their 10% and 90% points. Its count includes its share of the bonds, so a formally empty shell has one too.", "What a shell has below the lowest energy that is counted, as in the 2s bands of N, O and F, is left out, so its count can be short.", "Energies are from the Fermi level, and states are counted down to −12 eV, or −17 for Tl 6s. A shell may have gaps between its marks, so its centre is a mean and needn't be a level. Weight in a distant band can pull a mark far out, and the centre too.", "The U lowers the filled states of the shell that it acts on and raises the empty ones, so these figures depend on its size.", "Densities of states are of both spins, and are converged to about 5%, except beside narrow peaks and in dips. Those at the Fermi level are averaged over about 0.1 eV, so beside a steep edge they take in its tail.", "The rest of the states lies in shells that aren't named, such as most elements' outer s, or in no orbital, as between the atoms. Most metals' empty p shells aren't projected on, so their neighbours' counts and shares take in part of that weight.", "These states are calculated without spin–orbit coupling, which would split Br 4p and Tl 6p.", "The remaining notes are on the crystal's structure and ground state.", "r²SCAN+U+rVV10 can choose the wrong magnetic order, or give one to a crystal that really has none."], "caution": "The crystal's structure or ground state is in some doubt; see the notes after the results.", "structure": {"cell": {"a": 5.475, "c": 3.914}, "sites": [["Tl", "1a", 0, 0, 0], ["Cr", "1d", 0.5, 0.5, 0.5], ["Br", "2e", 0, 0.5, 0.5], ["F", "1c", 0.5, 0.5, 0]], "relaxed_in": "r²SCAN+U+rVV10 (U = 1 eV on Cr)", "starting_structure": "a calculated one from the Alexandria database"}, "values": {"filled_shells": {"Tl 6s": {"electrons_per_atom": 1.9, "centre_eV": -5.41, "lower_mark_eV": -7.1, "upper_mark_eV": -2.6}, "Tl 6p": {"electrons_per_atom": 0.7, "centre_eV": -4.45, "lower_mark_eV": -6.5, "upper_mark_eV": -2.9}, "Cr 3d": {"electrons_per_atom": 4.4, "centre_eV": -2.75, "lower_mark_eV": -6.1, "upper_mark_eV": -1.4}, "Br 4p": {"electrons_per_atom": 5.4, "centre_eV": -4.01, "lower_mark_eV": -5.9, "upper_mark_eV": -2.5}, "F 2p": {"electrons_per_atom": 5.7, "centre_eV": -6.69, "lower_mark_eV": -8.1, "upper_mark_eV": -4.7}}, "states_at_the_fermi_level_per_eV_per_atom": 0.085, "mean_states_per_eV_per_atom_in_ranges_from_the_fermi_level": {"−1.5 to 0 eV": 0.083, "−0.3 to 0 eV": 0.06, "0 to 0.3 eV": 0.067, "0 to 1.5 eV": 0.15}, "shares_at_the_fermi_level_percent": {"Cr 3d": 62, "Br 4p": 22, "F 2p": 1, "the rest": 14}, "states_at_the_fermi_level_per_eV_per_atom_of_its_element": {"Tl 6s": 0.001, "Tl 6p": 0.001, "Cr 3d": 0.26, "Br 4p": 0.047, "F 2p": 0.006}}, "ground_state": {"method": "r²SCAN+U+rVV10", "program": "our DFT code", "energy_above_hull_meV_per_atom": 10, "magnetic_order": "antiferromagnetic"}, "notes_on_the_results": {"notes": ["Within 1.5 eV of the Fermi level the density of states, per eV and atom and averaged over about 0.1 eV, is highest (0.32) at +1.20 eV. It stays above half of that from +0.88 to +1.38 eV. Within 1.5 eV of the Fermi level it is lowest (0.053) at −0.20 eV.", "The remaining notes are on the crystal's structure and ground state.", "The lowest calculated mixture of competing phases rests on the fitted energy of Cr, with which that metal's compounds are usually off by 0.1 eV for each of its atoms, and seldom by over 0.3. Alloys and other metal-rich compounds of Cr are left out in r²SCAN+U+rVV10, and one of them might lower the mixture.", "The Cr ions lie on a symmetry axis and, by a rough count from the net moment, may have their d level partly filled, and no run started from a Jahn–Teller distortion that alternates from ion to ion. So r²SCAN+U+rVV10 could have missed a gap that needs such a distortion, or an order of the orbitals or charges.", "The electrons with a U may settle in several states, and this is the lowest that a search found in this cell.", "The crystal comes out as a metal with its U, which suits insulators: a U favours moments, and an order of charges or orbitals that would open a gap can be missed."]}, "run_times": {"this_property": ["Our DFT code, r²SCAN+U+rVV10 single point with density of states (10 atoms, 245 k-points, 1,296-point k-mesh for the density of states, spin-polarised): 27 s on 16 vCPUs (Intel Xeon)."]}}